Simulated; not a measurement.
{"subject": "Segregation of N as an interstitial to the coincidence interface of C54 TiSi2(001) with bcc Ta(110)", "series": ["Guests as interstitials at the coincidence interface of C54 TiSi2(001) with bcc Ta(110), in which the guest changes", "N as an interstitial at the interfaces of TiSi2 (C54), in which the other material or the faces that meet changes"], "method": "Plane-wave PAW r²SCAN, at a cutoff of 510 eV, with no spin–orbit coupling, zero-point energy or entropy. The periodic cell has 168 sites and one guest for every 1.18 nm² of the interface, 8.2 Å from its images. Its size is fixed, and its second interface, whose atoms are held, is 13.0 Å away across the TiSi2. The learned potential PET-MAD proposed forms at the interface from 66 starts. r²SCAN relaxed 6 of those forms, mostly the likeliest to be lowest. The perfect crystal, in a cell of 96 sites, was searched likewise. Throughout, the perfect crystal included, the guest is an added atom. It may prefer another sort of site, which isn't compared here. A guest beside a vacancy wasn't tried, and a large one may lie lower there. Nor was it tried on the sites of the Ta or inside that, where it may lie lower. Relaxations ran to 0.015 eV/Å, looser than the program's default, on 3 k-points with a Gaussian smearing of 0.25 eV. Each energy is a single point on 22 k-points, at a smearing of 0.15 eV, with a search for lower electronic states, extrapolated to no smearing. In those the program solves a few k-points and interpolates to the rest, which isn't its default, and the search's trials take a coarser mesh. The other cells' meshes are about as dense. The other methods are such single points on r²SCAN's lowest structures, scaled to their own volume of TiSi2: PBEsol (480 eV, lengths × 0.996) and RPBE (480 eV, lengths × 1.0114). Neighbours are an element's atoms up to 1.25 times as far as its nearest. A segregation energy is a form's energy less that of the guest's lowest form in the perfect crystal, so a negative one means that the interface binds it. Whether the guest would dissolve or precipitate isn't tested.", "known_errors": "In our tests on 6 cases at interfaces, twice the area moved the lowest segregation energy by 0.04 eV on average (8% of the mean size, and at most 0.11 eV), and the change in the work of separation by 0.07 eV on average (8% of the mean size, and at most 0.18 eV). Harder searches on other potentials found a form over 0.05 eV lower, in the bulk or at the interface, in none of 20 random cases, and on the faces in 4 of 20. None of those tests had a compound wire or SiO2. An added guest in a conducting compound has many forms. ", "lab_check": "Too few measurements could be compared to pass or fail our segregation energies at interfaces. Against the only one, a loosely measured enthalpy at Al's interface with Al₂O₃, r²SCAN bound the guest too weakly, by 57% of the measured size.", "clean_interface": {"method": "r²SCAN", "surface_cells_of_wire_and_partner": [6, 15], "angle_between_their_shortest_lattice_vectors_deg": 10.7, "wire_strain_percent": 0, "partner_principal_strains_percent": [1.6, 0.2], "wire_thickness_A": 13.0, "partner_thickness_A": 9.3, "wire_atoms_in_a_full_layer": 18, "wire_atoms_added_at_the_interface": 0, "wires_outer_layers": [{"atoms": 18, "spacing_from_the_partners_first_layer_A": 2.25}], "pairs_across_the_interface": {"Si-Ta": {"shortest_A": 2.52, "within_3.37_A": {"pairs_per_nm2": 28.8, "mean_A": 2.77}}, "Ti-Ta": {"shortest_A": 2.63, "within_3.96_A": {"pairs_per_nm2": 22.9, "mean_A": 3.26}}}, "work_of_separation_J_m2": 3.99, "work_of_adhesion_against_a_perfect_face_J_m2": 3.99, "work_of_parting_one_layer_within_the_wire_J_m2": 2.99, "found_by": "learned potentials' searches over translations and the number of the wire's formula units, with the lowest forms relaxed in r²SCAN. The orientation and termination were chosen, and the interface was kept sharp."}, "in_the_perfect_crystal": [{"form": "interstitial", "r²SCAN": {"nearest_site_of_the_clean_cell_A": 1.45, "guest_to_neighbours_A": {"Si": [1.74, 1.74], "Ti": [1.88, 2.3, 2.3]}, "guest_Voronoi_volume_A3": 9.1, "largest_move_of_the_host_A": 0.33, "guest_Bader_charge_e": -2.22}}, {"form": "interstitial", "r²SCAN": {"nearest_site_of_the_clean_cell_A": 1.62, "guest_to_neighbours_A": {"Si": [1.81, 1.84, 1.91], "Ti": [1.89, 2.32]}, "guest_Voronoi_volume_A3": 8.6, "largest_move_of_the_host_A": 0.32, "guest_Bader_charge_e": -2.31, "above_the_lowest_eV": 0.63}}], "at_the_interface": [{"form": "interstitial, 1.1 Å from the plane, towards the Ta", "such_places_per_nm2": 0.85, "r²SCAN": {"nearest_site_of_the_clean_cell_A": 1.69, "guest_to_neighbours_A": {"Ta": [2.03, 2.05, 2.18, 2.2, 2.2], "Ti": [2.27]}, "guest_Voronoi_volume_A3": 10.0, "largest_move_of_the_host_A": 0.48, "guest_Bader_charge_e": -1.82, "segregation_energy_eV": -3.31}}, {"form": "interstitial, 1.2 Å from the plane, towards the Ta", "such_places_per_nm2": 0.85, "r²SCAN": {"nearest_site_of_the_clean_cell_A": 1.57, "guest_to_neighbours_A": {"Ta": [2.0, 2.07, 2.18, 2.23, 2.23], "Ti": [2.42]}, "guest_Voronoi_volume_A3": 10.4, "largest_move_of_the_host_A": 0.43, "guest_Bader_charge_e": -1.77, "segregation_energy_eV": -2.8}}, {"form": "interstitial, 1.2 Å from the plane, towards the Ta", "such_places_per_nm2": 0.85, "r²SCAN": {"nearest_site_of_the_clean_cell_A": 1.62, "guest_to_neighbours_A": {"Ta": [2.0, 2.05, 2.19, 2.22, 2.25], "Ti": [2.39]}, "guest_Voronoi_volume_A3": 10.3, "largest_move_of_the_host_A": 0.4, "guest_Bader_charge_e": -1.77, "segregation_energy_eV": -2.65}}, {"form": "interstitial, on the plane", "such_places_per_nm2": 0.85, "r²SCAN": {"nearest_site_of_the_clean_cell_A": 1.61, "guest_to_neighbours_A": {"Si": [1.85], "Ti": [2.07, 2.14], "Ta": [2.13, 2.13, 2.22]}, "guest_Voronoi_volume_A3": 9.3, "largest_move_of_the_host_A": 0.36, "guest_Bader_charge_e": -2.04, "segregation_energy_eV": -2.58}}, {"form": "interstitial, on the plane", "such_places_per_nm2": 0.85, "r²SCAN": {"nearest_site_of_the_clean_cell_A": 1.71, "guest_to_neighbours_A": {"Si": [1.79], "Ti": [2.04], "Ta": [2.07, 2.09, 2.14]}, "guest_Voronoi_volume_A3": 10.1, "largest_move_of_the_host_A": 0.45, "guest_Bader_charge_e": -2.0, "segregation_energy_eV": -2.31}}, {"form": "interstitial, on the plane", "such_places_per_nm2": 0.85, "r²SCAN": {"nearest_site_of_the_clean_cell_A": 1.8, "guest_to_neighbours_A": {"Si": [1.91], "Ti": [1.98], "Ta": [2.07, 2.09, 2.15]}, "guest_Voronoi_volume_A3": 9.8, "largest_move_of_the_host_A": 0.51, "guest_Bader_charge_e": -1.9, "segregation_energy_eV": -1.86}}], "lowest_form": {"segregation_energy_eV": {"r²SCAN": -3.31, "PBEsol": -3.26, "RPBE": -3.1}, "agreement": "The methods agree on the sign. In r²SCAN, PBEsol and RPBE the interface binds the guest. They span 0.21 eV, or 6% of the largest."}, "cohesion": {"method": "The cell is parted between its two materials by 13 Å of vacuum, with a dipole correction, and relaxed. The change in the work of separation is the guest's energy on the faces less that in its lowest form at the interface (Rice and Wang's measure), so a positive one strengthens it and a negative one embrittles it. This is ideal brittle parting, with no plasticity, and it matters only as far as the guest gathers there. r²SCAN relaxed 8 of the potential's forms on the faces. The two materials stay joined at the cell's second interface.", "lab_check": "This sort missed its lab check, of the sign of a guest's effect on adhesion. With the guest in the lowest form that counted on either face, r²SCAN (in some cases r²SCAN+rVV10) had the right sign in 12 of 13 cases where it lowers a measured adhesion, and in 6 of 11 where it raises one (3 of 11 before we found values on oxides' faces unsound, and stopped counting them). With the guest kept on the wire's face those were 9 of 13 and 9 of 11. Most of the measurements are loose, and a bare face can be far more reactive than a real one.", "with_the_guest_on_the_face_of_the_wire": {"form": "added, 0.4 Å beneath the outermost plane of the face of TiSi2, though open to the vacuum", "r²SCAN": {"guest_to_neighbours_A": {"Si": [1.7], "Ti": [1.98, 2.04, 2.25]}, "largest_move_of_the_host_A": 0.55, "guest_Bader_charge_e": -1.97, "change_in_work_function_eV": -0.07, "segregation_energy_eV": -2.53}, "change_in_work_of_separation_eV_per_guest": {"r²SCAN": 0.77, "PBEsol": 0.68, "RPBE": 0.62}, "at_this_coverage": {"r²SCAN": {"J_m2": 0.1, "percent_of_the_clean_work": 2.6}}, "agreement": "The methods agree on the sign. In r²SCAN, PBEsol and RPBE it raises the work of this parting, which isn't the easiest. They span 0.15 eV, or 19% of the largest."}, "with_the_guest_on_the_face_of_the_other_material": {"form": "added, 0.3 Å beyond the outermost plane of the face of Ta", "r²SCAN": {"guest_to_neighbours_A": {"Ta": [2.02, 2.03, 2.24, 2.25, 2.42]}, "largest_move_of_the_host_A": 0.35, "guest_Bader_charge_e": -1.73, "change_in_work_function_eV": -0.08, "segregation_energy_eV": -3.92}, "change_in_work_of_separation_eV_per_guest": {"r²SCAN": -0.61, "PBEsol": -0.49, "RPBE": -0.6}, "at_this_coverage": {"r²SCAN": {"J_m2": -0.08, "percent_of_the_clean_work": -2.1}}, "agreement": "The methods agree on the sign. In r²SCAN, PBEsol and RPBE it lowers the work of separation of the interface. They span 0.12 eV, or 20% of the largest."}, "notes_on_the_results": {"doubts": ["The clean TiSi2 parts more easily within itself, so this isn't where the joint would break, and its own atoms may also gain by staying on the other face."]}}, "structure": {"about": "The lowest form at the interface, relaxed in r²SCAN, in Å, from the guest outwards. The interface is normal to z.", "cell": [[7.115, 4.132, 0.0], [-7.2, 12.397, 0.0], [-0.696, -0.147, 22.299]], "atoms": "N 0.00 0.00 0.00; Ta 0.79 1.86 -0.14; Ta -0.83 -1.87 -0.15; Ta 1.99 -0.87 0.17; Ta -2.07 0.73 -0.13; Ta -0.08 0.01 2.20; Ti 0.17 0.09 -2.26; Si 1.26 -2.32 -1.81; Si -2.25 -0.93 -2.25; Si -1.39 2.44 -2.10; Ta -1.52 2.45 2.31; Ta 1.37 -2.52 2.35; Ta 2.83 0.59 2.33; Ta -2.89 -0.61 2.27; Si 2.14 1.84 -2.51; Ti 3.09 -0.54 -2.35; Ta 1.32 3.01 2.37; Ta 3.55 1.95 -0.15; Ta -0.92 4.01 -0.05; Ta -1.48 -3.09 2.32; Ta 0.80 -4.06 0.25; Si -1.77 -3.32 -2.24; Si -0.53 -0.89 -4.48; Ti 0.82 4.02 -2.36; Si 1.82 0.31 -4.46; Ta -3.64 3.19 0.12; Ti -0.36 1.84 -4.51; Ta -0.80 -1.52 4.58; Ta 2.07 4.44 0.12; Si -4.23 1.54 -1.95; Ta 3.54 -3.40 -0.25; Ta 0.63 1.54 4.63; Ta 4.96 -0.51 -0.02; Ta 2.08 -0.93 4.55; Ta 4.20 -1.97 2.28; Ta -2.21 0.92 4.58; Si -2.85 0.27 -4.40; Ti 0.62 -4.70 -2.33; Ta -4.40 1.86 2.37; Si 3.27 -3.20 -2.76; Ti 1.79 -2.34 -4.49; Ti -2.92 -2.41 -4.37; Si -0.54 -3.77 -4.41; Si 1.99 3.24 -4.51; Ta -0.13 5.47 2.30; Si -1.39 5.35 -2.26; Si -2.65 3.20 -4.41; Si 5.33 -1.86 -2.22; Ti -3.87 4.07 -2.36; Ta -0.09 -5.64 2.37; Ta -0.83 3.98 4.62; Ta 0.60 -4.10 4.57; Ta 2.80 -5.04 2.27; Ta -3.00 4.90 2.32; Ta -3.62 -2.08 4.61; Si 4.31 -1.02 -4.52; Si -0.42 4.55 -4.52; Si -0.45 0.36 -6.64; Ta 3.48 -3.50 4.57; Ta -3.72 3.37 4.61; Ta -2.33 6.42 -0.03; Si 3.20 -5.66 -2.17; Ta -2.22 -4.59 4.63; Ta -5.10 0.38 4.67; Ta -0.06 0.01 6.94; Ta 2.10 -6.62 -0.04; Ti -5.02 1.76 -4.51; Ta 0.59 6.95 -0.20; Ti -0.41 -2.36 -6.59; Si 1.99 -0.97 -6.65; Ta 6.39 -2.95 -0.01; Si 1.99 -5.10 -4.44; Ti 1.95 1.76 -6.59; Ta 1.32 -2.51 6.53; Si -2.73 -0.98 -6.57; Si 0.72 6.68 -2.70; Ti -2.77 1.75 -6.56; Si -0.38 3.17 -6.64; Ta -1.51 2.52 6.87; Ta 2.79 0.45 6.92; Si 4.42 -3.81 -4.68; Ta -2.83 -0.59 6.92; Ta 5.61 -4.47 2.29; Ti 5.57 -4.45 -2.46; Ta -5.85 4.29 2.31; Ta -1.49 -2.97 6.99; Si 0.83 -7.38 -2.19; Si 1.93 -3.75 -6.63; Ta 1.38 3.04 7.12; Si 4.29 0.37 -6.60; Ti -0.39 -6.50 -4.44; Ti -2.81 5.93 -4.46; Si -5.19 4.53 -4.45; Ta -2.33 6.43 4.58; Si 1.93 4.53 -6.64; Ta 2.03 -6.59 4.63; Ti 4.34 -2.36 -6.69; Si -0.37 -5.08 -6.59; Ta 6.30 -2.96 4.60; Ta 4.12 -2.05 6.98; Ta -4.35 1.81 7.00; Si -2.83 4.50 -6.60; Ta -6.56 2.84 4.66; Si -0.44 7.33 -4.63; Ta -0.15 -5.48 6.92; Ti 0.77 -0.31 -8.80; Ti -0.43 5.91 -6.67; Si -5.12 3.18 -6.59; Ta -0.23 5.56 6.99; Ta -3.07 4.85 6.86; Si -1.56 1.09 -8.78; Ta 2.69 -5.03 6.94; Si -1.63 -1.71 -8.76; Si 0.74 2.40 -8.74; Si -1.09 -1.23 9.03; Si 1.29 0.33 9.15; Si 0.82 -3.01 -8.77; Si 3.19 1.08 -8.72; Ti -1.16 1.47 9.27; Ti 2.00 -6.48 -6.60; Si 3.10 -1.70 -8.81; Si 4.40 -5.16 -6.70; Ti -3.96 -0.31 -8.71; Ti 1.32 -2.51 9.15; Ti -1.60 3.85 -8.77; Si -4.00 2.43 -8.68; Ta 5.46 -4.44 6.91; Si -3.76 0.24 9.17; Ti -1.59 -4.43 -8.75; Si 3.64 -0.96 9.22; Si -1.01 4.13 9.02; Si -1.00 -4.05 9.23; Si 1.25 2.97 9.61; Si 6.70 -3.70 -6.66; Si 0.81 5.24 -8.72; Ti -3.48 -2.41 9.29; Si -3.57 3.25 9.02; Ta -5.96 4.33 7.12; Ti 3.17 -4.41 -8.78; Si 3.72 -3.79 9.02; Si 0.77 -5.79 -8.71; Si 1.34 -5.35 9.16; Si 5.59 -3.03 -8.81; Si -3.96 5.26 -8.72; Si 0.80 1.09 -10.92; Ti -1.59 -0.32 -10.97; Si -1.65 6.60 -8.83; Si 0.76 -1.70 -11.00; Ti -5.84 1.62 9.38; Si -1.66 2.42 -10.93; Ti 3.16 -0.28 -10.91; Si -1.50 -3.06 -10.91; Ti -6.35 3.84 -8.71; Ti 0.70 3.85 -10.79; Si 3.18 2.43 -10.79; Ti -3.41 5.91 9.26; Ti -1.00 -6.74 9.29; Si -3.93 1.10 -10.82; Si -0.80 7.15 9.15; Ti 0.85 -4.44 -10.90; Si 3.25 -3.02 -11.00; Ti -3.89 3.82 -10.77; Si -5.82 4.41 9.62; Si -1.53 5.25 -10.95; Si 5.51 -1.66 -10.94; Si 0.74 6.58 -10.84; Si 3.20 -5.81 -10.92; Si 0.84 -7.15 -10.78; Ti 5.60 -4.40 -10.99"}, "run_times": ["relaxations with the learned potential PET-MAD, which propose the guest's sites, 4 runs (96 to 168 atoms): 178 to 385 s each on 16 vCPUs (AMD EPYC).", "r²SCAN relaxation, 20 runs (96 to 169 atoms): 71 to 2,366 s each on 8 vCPUs (AMD EPYC, Intel Xeon).", "r²SCAN single point, with a search for lower electronic states, in the DFT code, 3 runs (96 to 97 atoms): 318 to 489 s each on 8 vCPUs (AMD EPYC).", "PBEsol stresses of the perfect crystal, for its lattice, in the DFT code (6 atoms): 76 s on 16 vCPUs (AMD EPYC).", "PBEsol single point, with a search for lower electronic states, in the DFT code, 2 runs (96 to 97 atoms): 182 to 287 s each on 8 vCPUs (AMD EPYC).", "RPBE stresses of the perfect crystal, for its lattice, in the DFT code (6 atoms): 59 s on 16 vCPUs (AMD EPYC).", "RPBE single point, with a search for lower electronic states, in the DFT code, 2 runs (96 to 97 atoms): 148 to 249 s each on 8 vCPUs (AMD EPYC).", "r²SCAN single point, with a search for lower electronic states, in the DFT code, 7 runs (168 to 169 atoms): 811 to 3,019 s each on 16 vCPUs (AMD EPYC, AMD EPYC 9755, Intel Xeon).", "PBEsol single point, with a search for lower electronic states, in the DFT code (169 atoms): 606 s on 16 vCPUs (Intel Xeon).", "PBEsol single point, with a search for lower electronic states, in the DFT code, 2 runs (168 atoms): 24 to 34 s each on one H200.", "RPBE single point, with a search for lower electronic states, in the DFT code (169 atoms): 1,152 s on 16 vCPUs (Intel Xeon).", "RPBE single point, with a search for lower electronic states, in the DFT code, 2 runs (168 atoms): 26 to 37 s each on one H200.", "r²SCAN relaxation (168 atoms): 18 s on one H200.", "r²SCAN relaxation, 7 runs (168 to 169 atoms): 536 to 1,361 s each on 16 vCPUs (AMD EPYC, Intel Xeon).", "r²SCAN single point, with a search for lower electronic states, in the DFT code (168 atoms): 99 s on one H200.", "r²SCAN relaxation, 4 runs (168 to 169 atoms): 22 to 31 s each on one H100.", "r²SCAN single point, with a search for lower electronic states, in the DFT code, 2 runs (169 atoms): 129 to 250 s each on one H100.", "PBEsol single point, with a search for lower electronic states, in the DFT code, 2 runs (169 atoms): 40 to 50 s each on one H100.", "RPBE single point, with a search for lower electronic states, in the DFT code, 2 runs (169 atoms): 47 to 49 s each on one H100."]}